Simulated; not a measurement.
{"material": "amorphous SiO₂/largely crystalline HfO₂ with an oxide layer of 50% Ca and 50% Ta", "family": "dipole layers between amorphous silica and largely crystalline hafnia", "design": {"dopant": "Ta", "codopant": "Ca", "share": 50}, "added_cations_1e14_per_cm2": {"Ca": 3.63, "Ta": 3.63}, "method": "Learned potentials made this structure. NEP89 quenched the two films, and PET-MAD relaxed them, and then, with every mass set to 25 u, melted the middle of the stack at 5000 K, held it at 3200 K for 4.5 ps, cooled it to 1400 K in 9 ps and then to 100 K, and relaxed it. r²SCAN at 500 eV (PAW, Γ point, dipole correction) then relaxed it for up to 12 steps, towards 0.12 eV/Å. Atoms tagged 0 stayed where the potentials put them, and those tagged 2 moved as one body. The undoped stacks' and crystalline oxides' values were calculated beforehand in the DFT code, with the same PAW files. A threshold shift is the vacuum step of a blank, which is the same stack with a layer of HfO₂, less this stack's.", "check_against_measurements": "This method missed its check: for six elements, differences between mean shifts were 0.32 V off, where 0.25 was allowed and predicting no change gives 0.44. That supports a large change's direction, and not its size. The other quantities are unchecked. No measured shift was compared for Ca.", "limits": "There is no silicon channel, gate metal or fixed charge, and the layer was put at the interface by hand. The potentials have no explicit long-range electrostatics. PET-MAD's energies favour large dipoles more than r²SCAN's do, so it probably exaggerates differences between layers. The slab's free faces can set its gap. The melt's height is fixed by an assumed volume for each oxide, which the added thickness mostly repeats.", "note": "This is one small glass. Its step scatters from glass to glass by 0.6 to 1.2 V, depending on the layer, so only the mean of many is a prediction. A state's shares are as the DFT code divides it among the atoms, and another division would give other shares.", "zero_of_the_shifts": "The blank only adds HfO₂ to HfO₂, which should shift nothing, yet its vacuum step lies 0.26 ± 0.05 V from that of the stack with no layer, for an unknown cause. So the zero of these shifts is unsure by about that much, and those from the blank were mostly more negative than the measured ones.", "threshold_shift_of_all_cells_V": {"mean": -0.554, "standard_error": 0.076, "cells": 128, "mean_from_the_stack_with_no_layer": -0.289}, "r2SCAN": {"vacuum_step_hafnia_less_silica_eV": -0.996, "slab_gap_eV": 3.777, "highest_filled_state_shares": {"O": 0.94, "Si": 0.0, "Hf": 0.05, "Ca": 0.01, "Ta": 0.0}, "lowest_empty_state_shares": {"O": 0.36, "Si": 0.01, "Hf": 0.04, "Ca": 0.01, "Ta": 0.58}, "threshold_shift_V": 0.028, "largest_force_left_eV_per_angstrom": 0.082, "dopants": {"Ca": {"effective_coordination_number": 4.8, "oxygen_bond_angstrom": 2.309, "share_of_its_oxygens_on_Si": 0.47, "share_of_its_oxygens_on_Hf": 0.41}, "Ta": {"effective_coordination_number": 4.67, "oxygen_bond_angstrom": 1.924, "share_of_its_oxygens_on_Si": 0.29, "share_of_its_oxygens_on_Hf": 0.53}}, "Si_O_Si_bridges": 42, "oxygens_on_one_Si": 12, "O_O_bonds": 0}, "structure_from_the_learned_potentials": {"cell_angstrom": [10.5, 10.5, 29.0], "elements": "O O O Si O O Si O O Si Si Si O O Si Si O Si O Si O Si Si Si O O Si O Si O O O Si Si O O Si O O Si O O Si O O O O O O O O O O Si O Si Si O O Si O O O O O O O O Si O O O O Hf Hf O O O O O O O O Hf Hf O O Hf O O O Hf O O O O Hf Hf O O O O Hf O Hf O O O Hf O Hf Hf O O O O O Hf Hf Hf O O O Hf Hf O O Hf O Hf O O O Hf O Hf O O O O Hf O Hf O Ca O O Ca O O O O Ta O Ca O O Ta O O Ca Ta O O Ta O", "tags": "0110111100111100010000100000110111010111101111010000110011100111100010102121122122212112121111111122221112222122121112211221221112222211211222111111111111111111111111", "positions_angstrom": [[9.99, 1.163, 5.236], [6.691, 1.432, 10.499], [2.715, 0.928, 14.613], [6.334, 0.602, 7.026], [10.11, 8.013, 9.175], [6.87, 8.003, 12.302], [6.9, 2.896, 11.119], [1.252, 8.376, 10.992], [8.33, 4.993, 7.729], [7.31, 4.896, 8.993], [0.111, 1.482, 9.04], [4.41, 8.613, 9.776], [9.094, 1.279, 9.502], [0.915, 2.366, 10.166], [10.016, 8.405, 7.617], [2.273, 7.023, 6.846], [2.165, 5.665, 5.948], [6.704, 9.51, 11.666], [5.89, 4.426, 8.313], [10.462, 2.546, 6.026], [2.137, 4.033, 8.018], [7.879, 7.685, 5.803], [3.923, 3.826, 11.538], [8.198, 4.75, 6.112], [9.816, 9.944, 7.116], [5.176, 10.099, 6.474], [4.969, 8.501, 6.696], [7.59, 0.715, 6.008], [6.879, 1.364, 13.764], [5.46, 9.527, 10.679], [8.616, 7.689, 7.241], [2.15, 3.469, 15.562], [1.679, 1.934, 11.538], [0.293, 7.192, 10.372], [2.608, 6.528, 8.372], [7.136, 6.187, 9.892], [9.007, 10.452, 5.791], [3.227, 2.373, 11.558], [3.254, 4.666, 10.312], [7.739, 0.487, 9.722], [1.672, 0.283, 11.663], [3.49, 7.952, 6.252], [3.44, 3.602, 16.57], [8.034, 9.763, 10.76], [7.317, 5.406, 12.99], [6.702, 10.463, 12.966], [8.546, 9.016, 5.04], [7.839, 3.728, 10.102], [6.987, 0.029, 8.391], [0.841, 7.789, 6.896], [8.214, 6.169, 5.269], [1.482, 3.083, 5.665], [4.109, 4.698, 12.85], [4.206, 1.104, 15.191], [6.249, 7.796, 5.958], [5.566, 3.624, 6.914], [2.23, 5.191, 9.193], [10.456, 0.263, 18.664], [0.834, 0.02, 9.185], [2.477, 4.132, 6.433], [10.492, 2.224, 7.608], [7.299, 2.586, 12.713], [3.156, 9.663, 9.599], [4.007, 7.391, 10.66], [4.236, 2.15, 16.448], [5.664, 2.043, 7.226], [4.088, 3.887, 6.286], [4.992, 8.235, 8.285], [1.741, 9.792, 10.327], [6.736, 4.058, 5.865], [0.891, 5.738, 9.975], [9.41, 3.754, 5.682], [3.486, 0.452, 21.947], [8.858, 0.588, 19.834], [2.073, 5.709, 22.432], [2.711, 3.634, 18.063], [10.461, 2.181, 16.711], [8.694, 2.211, 23.911], [8.696, 9.206, 23.912], [4.834, 10.128, 15.612], [0.958, 0.46, 22.146], [6.209, 3.961, 22.147], [0.636, 9.21, 23.958], [3.873, 3.952, 19.806], [9.99, 0.459, 23.539], [5.33, 3.771, 18.358], [9.936, 3.813, 14.765], [2.074, 9.209, 22.432], [2.221, 5.633, 20.193], [8.695, 5.711, 23.914], [10.089, 2.292, 20.061], [8.972, 4.053, 19.892], [4.827, 9.179, 20.243], [8.11, 1.045, 17.986], [10.386, 7.953, 18.967], [4.361, 4.82, 16.126], [3.762, 7.571, 19.791], [6.386, 2.149, 18.589], [8.737, 7.454, 21.954], [3.444, 9.207, 23.905], [8.738, 0.455, 21.955], [0.635, 2.21, 23.959], [1.294, 9.277, 18.218], [2.244, 9.239, 20.214], [9.373, 4.22, 16.68], [6.21, 0.462, 22.146], [3.484, 3.956, 21.948], [0.956, 3.959, 22.144], [4.737, 7.459, 23.533], [0.412, 9.508, 16.37], [7.326, 9.21, 22.439], [2.072, 2.21, 22.431], [7.967, 9.27, 20.229], [5.883, 2.21, 23.96], [2.339, 7.481, 18.178], [4.882, 2.045, 20.018], [4.704, 5.825, 19.725], [4.737, 0.458, 23.532], [9.99, 3.959, 23.538], [9.285, 0.399, 16.357], [7.728, 7.135, 18.082], [0.959, 7.459, 22.145], [6.21, 7.461, 22.148], [0.88, 6.099, 18.728], [4.737, 3.959, 23.532], [5.884, 5.709, 23.96], [1.002, 2.622, 12.819], [3.828, 0.312, 19.863], [5.618, 0.228, 18.143], [7.324, 2.21, 22.438], [3.442, 2.208, 23.902], [3.444, 5.711, 23.903], [0.637, 5.708, 23.958], [9.989, 7.458, 23.538], [2.491, 0.499, 18.25], [8.622, 7.357, 19.869], [3.486, 7.455, 21.947], [2.322, 2.277, 20.281], [6.383, 7.523, 15.815], [8.734, 3.958, 21.955], [7.325, 5.71, 22.44], [5.884, 9.212, 23.96], [1.09, 2.147, 18.685], [0.151, 4.127, 18.387], [5.715, 4.394, 14.376], [9.982, 6.141, 16.894], [7.781, 1.24, 15.088], [1.316, 9.782, 14.225], [8.992, 7.478, 14.382], [7.943, 9.279, 16.576], [7.54, 2.204, 20.281], [5.482, 3.655, 11.07], [8.213, 7.148, 16.231], [8.011, 3.713, 18.112], [5.8, 5.818, 17.687], [10.002, 5.799, 20.136], [5.338, 1.828, 14.197], [5.917, 9.25, 16.922], [7.553, 5.629, 20.34], [4.935, 8.074, 17.921], [5.51, 6.124, 11.346], [8.305, 6.877, 12.755], [7.713, 5.309, 15.94], [10.342, 0.824, 14.539], [0.742, 2.516, 14.7], [9.757, 6.838, 11.584]]}, "structure_after_r2SCAN": {"cell_angstrom": [10.5, 10.5, 29.0], "elements": "O O O Si O O Si O O Si Si Si O O Si Si O Si O Si O Si Si Si O O Si O Si O O O Si Si O O Si O O Si O O Si O O O O O O O O O O Si O Si Si O O Si O O O O O O O O Si O O O O Hf Hf O O O O O O O O Hf Hf O O Hf O O O Hf O O O O Hf Hf O O O O Hf O Hf O O O Hf O Hf Hf O O O O O Hf Hf Hf O O O Hf Hf O O Hf O Hf O O O Hf O Hf O O O O Hf O Hf O Ca O O Ca O O O O Ta O Ca O O Ta O O Ca Ta O O Ta O", "tags": "0110111100111100010000100000110111010111101111010000110011100111100010102121122122212112121111111122221112222122121112211221221112222211211222111111111111111111111111", "positions_angstrom": [[9.99, 1.163, 5.236], [6.657, 1.414, 10.482], [2.277, 0.818, 14.448], [6.334, 0.602, 7.026], [10.063, 8.008, 9.165], [6.565, 7.911, 12.095], [6.763, 2.888, 11.093], [1.236, 8.324, 10.932], [8.33, 4.993, 7.729], [7.31, 4.896, 8.993], [0.066, 1.434, 9.004], [4.328, 8.679, 9.721], [9.065, 1.253, 9.523], [0.916, 2.33, 10.059], [10.016, 8.405, 7.617], [2.273, 7.023, 6.846], [2.165, 5.665, 5.948], [6.539, 9.465, 11.607], [5.89, 4.426, 8.313], [10.462, 2.546, 6.026], [2.137, 4.033, 8.018], [7.879, 7.685, 5.803], [3.8, 3.757, 11.488], [8.198, 4.75, 6.112], [9.816, 9.944, 7.116], [5.176, 10.099, 6.474], [4.969, 8.501, 6.696], [7.59, 0.715, 6.008], [6.526, 1.308, 13.676], [5.326, 9.648, 10.592], [8.616, 7.689, 7.241], [1.788, 3.349, 15.313], [1.562, 1.864, 11.469], [0.245, 7.157, 10.341], [2.608, 6.528, 8.372], [7.196, 6.168, 9.98], [9.007, 10.452, 5.791], [3.094, 2.327, 11.56], [3.178, 4.681, 10.295], [7.709, 0.462, 9.743], [1.587, 0.223, 11.574], [3.49, 7.952, 6.252], [3.064, 3.486, 16.331], [7.923, 9.707, 10.761], [7.056, 5.248, 12.679], [6.549, 10.37, 12.933], [8.546, 9.016, 5.04], [7.751, 3.706, 10.098], [6.987, 0.029, 8.391], [0.841, 7.789, 6.896], [8.214, 6.169, 5.269], [1.482, 3.083, 5.665], [3.974, 4.675, 12.756], [3.791, 0.968, 14.978], [6.249, 7.796, 5.958], [5.566, 3.624, 6.914], [2.172, 5.192, 9.163], [9.933, 0.145, 18.345], [0.742, -0.042, 9.127], [2.477, 4.132, 6.433], [10.492, 2.224, 7.608], [6.996, 2.56, 12.702], [3.06, 9.674, 9.449], [3.88, 7.495, 10.63], [3.87, 2.017, 16.245], [5.664, 2.043, 7.226], [4.088, 3.887, 6.286], [4.992, 8.235, 8.285], [1.675, 9.743, 10.246], [6.736, 4.058, 5.865], [0.809, 5.707, 9.883], [9.41, 3.754, 5.682], [2.93, 0.355, 21.642], [8.348, 0.486, 19.548], [1.517, 5.612, 22.127], [2.271, 3.518, 17.793], [10.05, 2.063, 16.467], [8.138, 2.113, 23.607], [8.14, 9.109, 23.608], [4.372, 9.966, 15.349], [0.402, 0.362, 21.842], [5.653, 3.863, 21.842], [0.08, 9.113, 23.654], [3.387, 3.829, 19.539], [9.434, 0.361, 23.234], [4.879, 3.678, 18.15], [9.57, 3.69, 14.506], [1.518, 9.112, 22.127], [1.699, 5.563, 19.904], [8.139, 5.613, 23.609], [9.578, 2.187, 19.759], [8.448, 3.943, 19.585], [4.287, 9.058, 19.932], [7.612, 0.916, 17.724], [9.885, 7.852, 18.699], [4.013, 4.686, 15.915], [3.231, 7.436, 19.486], [5.868, 2.007, 18.269], [8.181, 7.356, 21.65], [2.888, 9.11, 23.6], [8.182, 0.357, 21.651], [0.08, 2.113, 23.655], [0.794, 9.155, 17.948], [1.706, 9.136, 19.926], [8.917, 4.124, 16.373], [5.654, 0.364, 21.842], [2.929, 3.859, 21.644], [0.401, 3.862, 21.839], [4.182, 7.362, 23.229], [-0.06, 9.336, 16.099], [6.77, 9.113, 22.135], [1.516, 2.113, 22.126], [7.453, 9.169, 19.929], [5.328, 2.112, 23.655], [1.831, 7.368, 17.873], [4.371, 1.897, 19.704], [4.192, 5.717, 19.482], [4.181, 0.361, 23.227], [9.434, 3.861, 23.233], [8.868, 0.28, 16.148], [7.279, 7.098, 17.744], [0.403, 7.361, 21.841], [5.655, 7.363, 21.844], [0.358, 5.996, 18.437], [4.182, 3.862, 23.228], [5.328, 5.611, 23.656], [0.721, 2.518, 12.648], [3.296, 0.191, 19.579], [5.157, 0.055, 17.845], [6.768, 2.113, 22.134], [2.887, 2.11, 23.597], [2.888, 5.613, 23.599], [0.081, 5.611, 23.654], [9.434, 7.361, 23.233], [1.978, 0.396, 17.964], [8.109, 7.262, 19.56], [2.931, 7.358, 21.642], [1.813, 2.188, 19.998], [5.941, 7.384, 15.484], [8.179, 3.86, 21.651], [6.769, 5.613, 22.136], [5.328, 9.114, 23.655], [0.59, 2.048, 18.404], [-0.328, 4.027, 18.093], [5.53, 4.398, 14.279], [9.521, 6.048, 16.586], [7.369, 1.298, 15.036], [0.917, 9.595, 14.024], [8.537, 7.315, 14.021], [7.502, 9.17, 16.21], [7.012, 2.097, 19.974], [5.318, 3.571, 10.924], [7.78, 7.084, 15.865], [7.533, 3.586, 17.788], [5.434, 5.694, 17.526], [9.472, 5.686, 19.834], [4.932, 1.654, 13.975], [5.463, 9.084, 16.647], [7.019, 5.531, 20.001], [4.464, 7.904, 17.622], [5.232, 6.038, 11.16], [8.011, 6.71, 12.314], [7.29, 5.203, 15.642], [9.936, 0.682, 14.314], [0.361, 2.369, 14.508], [9.728, 6.78, 11.524]]}, "run_times": ["melt and quench of 2 cells with the learned potential PET-MAD, 64 runs (166 atoms): 2,098 to 5,606 s each on 4 vCPUs (AMD EPYC, Intel Xeon).", "r²SCAN relaxation, 128 runs (166 atoms): 123 to 838 s each on 16 vCPUs (AMD EPYC, Intel Xeon).", "HSE06 single point, 4 runs (166 atoms): 647 to 908 s each on 16 vCPUs (AMD EPYC, Intel Xeon)."]}